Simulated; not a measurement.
{"formula": "SrTiO3", "space_group": "R-3c", "property": "point defect", "of": {"defect": "Nb on Ti's site"}, "method": {"name": "HSE06 supercell at one k-point, with the atoms held where r²SCAN left them after a search in PBEsol, and corrected for its size", "program": "VASP 6.6.1, with our DFT code for the band gap and the permittivities, and pydefect 0.10.1 for the correction", "known_error": "Twenty donors' levels were 0.13 eV from measured ones on average, but the eight deeper than 0.1 eV were 0.3 off and the worst 1.2."}, "notes": ["Only the nearest neighbours are listed, so longer bonds may be left out.", "A shallow level's depth isn't the hybrid's own, since the model takes its mass and permittivity from the study in r²SCAN. In such a compound of Ti, HSE06's gap may be too wide as well as too narrow, and the levels' depths err with it.", "The remaining notes are on the crystal's structure and ground state.", "The gap in r²SCAN is typically 20 to 30% too narrow, by our tests."], "caution": "Some of these results are doubtful; see the notes after them.", "structure": {"cell": {"a": 5.526, "c": 13.518}, "sites": [["Sr", "6a", 0, 0, 0.25], ["Ti", "6b", 0, 0, 0], ["O", "18e", 0.4815, 0, 0.25]], "relaxed_in": "r²SCAN", "starting_structure": "a calculated one from the Open Quantum Materials Database"}, "values": {"host_band_gap_eV": 3.4, "stable_charges": [1, 0], "transition_levels": [{"charges": "+1/0", "above_valence_band_eV": 3.4, "below_conduction_band_eV": 0.0, "kind": "shallow donor"}]}, "ground_state": {"method": "r²SCAN", "program": "our DFT code", "energy_above_hull_meV_per_atom": 0, "magnetic_order": "none"}, "notes_on_the_results": {"notes": ["By its imaginary polar vibration the perfect crystal would distort at 0 K, and these numbers are for the undistorted form.", "Charges from +1 to −1 were calculated, in a supercell of 60 atoms whose images lie 9.6 Å apart. There, at one mean-value k-point, away from Γ, VASP relaxed seven defect structures with PBEsol, and then, with r²SCAN, the best at each charge that the defect held. A relaxation stops, often at its first step in the second functional, once it is predicted to gain under 4 meV more in the first or 8 meV in the second, and that gain is counted. One that runs out of steps may have up to 50 meV left. The size correction (after Kumagai and Oba) uses a static permittivity taken as over 200. In our DFT code's perturbation theory with r²SCAN a polar vibration is imaginary, at 92i cm⁻¹, so the crystal has no static permittivity of its own, and that vibration is taken as real and very soft.", "VASP then ran HSE06 on two of the defect's structures and on the perfect cell, with the atoms held. Those are the states that were stable in r²SCAN or might become so, with any other spin that lay lowest in PBEsol but that neither of the two could hold, and the hybrid hasn't tested any other charge. The valence-band top is the perfect cell's highest level, moved by r²SCAN's step from its k-point to the true top, and the gap of 3.4 eV is HSE06's by our DFT code.", "As the Fermi level rises through the gap, the defect's charge goes from +1 to 0. (+1/0) is shallow: no deeper state of its electron was found, and a hydrogen-like model with a calculated band mass of 0.86 free-electron masses binds it by under 0.01 eV. No negative state was found to be stable in the gap.", "Counting from the valence-band top, the study from r²SCAN's energies, in the same gap, has (+1/0) shallow, under 0.01 eV from the conduction-band bottom by a hydrogen-like model.", "At a charge of +1, it has 6 O at 1.98 Å, where Ti had 6 O at 1.96 Å.", "In HSE06 some of the charge is in a band at a charge of 0, so that state is left out.", "Where Nb has a partly filled d or f shell, its levels are less sure, since its structures and spins come from semilocal functionals, and a hybrid too can misplace such a shell. At a charge of −1 the extra electrons spread widely from each of the search's usual starting structures that settled in PBEsol, whose conduction band lies too low. So two distorted starting structures were relaxed again at a k-point where that band lies 0.13 eV higher. None gave a settled structure with those electrons localised in the gap. A DX centre isn't ruled out.", "These further numbers aren't settled. A state at a charge of 0 isn't counted, since some of the charge is in a band. If it is counted, then by HSE06's own states, at +1 and 0, (+1/0) lies 0.12 eV inside the conduction band. The energy of so spread an electron depends on the cell. At its one k-point, the perfect crystal's lowest empty level lies 0.35 eV above the conduction-band bottom, and the electron gains up to 0.18 eV by exchange with itself."]}, "run_times": {"this_property": ["Our DFT code, r²SCAN single point, 2 runs (10 atoms): 6 s (4×4×4 k-mesh) and 6 s (7×7×7 k-mesh) on 4 vCPUs (AMD EPYC).", "Our DFT code, HSE06 single point (10 atoms, 4×4×4 k-mesh): 10 s on 16 vCPUs (AMD EPYC).", "Our DFT code, r²SCAN single point with band energies (10 atoms, 243 k-points, bands at 4 k-points): 7 s on 4 vCPUs (AMD EPYC).", "Our DFT code, r²SCAN DFPT Γ-point phonons, permittivity and Born charges with their ground state (10 atoms, 5×5×5 k-mesh, further k-points of its own for the field's response): 19 s on 16 vCPUs (AMD EPYC).", "pydefect, finite-size charge corrections, 9 runs: 2 to 4 s each on 4 vCPUs, summing to 26 s.", "Its runs, timed or not, include those on the perfect crystal, and the semilocal search for the defect's structures."]}}